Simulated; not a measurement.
{"material": "amorphous Ga₀.₆P₀.₄O₁.₉ on GaN", "family": "amorphous insulators on GaN and silicon carbide", "design": {"channel": "GaN", "host": "Ga", "guest": "P", "share": 0.4, "nitrogen": 0}, "what": "one periodic stack of amorphous Ga₀.₆P₀.₄O₁.₉ and GaN(0001), with two interfaces", "formula": "Ga145H18N120O89P17", "method": "Quenched from the melt with the learned potential PET-MAD, and partly relaxed in r²SCAN with the channel's inner planes held. The barriers use this stack's line-up, HSE06 edges for the channel, and dielectric-dependent PBE0 edges for the vibrating glass. The channel is two mirrored halves, whose backs are capped with hydrogen and face each other across a gap.", "check_against_measurements": {"summary": "Barriers for holes were compared with 18 photoemission values from three groups, mostly of simple oxides on GaN. A change of insulator within one group's values was 0.63 eV off, against 1.03 eV for predicting no change, but among the metal oxides alone it was hardly better than predicting no change. Barriers for electrons failed the same check (1.6 eV off, no better than no change), and oxynitrides, the interface's own dipole and the other properties are unchecked.", "properties": {"barrier for holes": {"bar": "missed, with an error in a change of 0.63 eV, where 0.5 was allowed and predicting no change gives 1.03", "least_change_taken_as_resolved": "0.65 eV"}}, "failed": {"barrier for electrons": "an error in a change of 1.63 eV, against a bar of 0.50 and 1.60 for predicting no change"}}, "known_limit": "Against 12 measured cases on GaN and SiC, ten of this method's conduction edges were within about 0.8 eV, as often high as low. MgO's was about 3 eV too low, and that of an oxide of Al and Ti 1.5 eV too high. So a change in the barrier for electrons between insulators was no better than predicting none.", "caveats": ["By our own rule, a cell is partly crystallised if its cations' strongest Bragg peak is over half a perfect crystal's. Glassy ones have 0.15 to 0.4 of it, and some lie between.", "The hybrid's gaps of these glasses can miss those of real films by about 2 eV either way. Silica's is 9.9 eV against a measured 8.9 (Afanas'ev and Stesmans, 2000), and MgO's barriers on GaN are 2.3 eV for holes and 0.1 for electrons, against a measured 1.2 and 2.8 (Supardan and colleagues, 2019)."], "against_photoemission": "This very pair wasn't compared. In the check's Ga₂O₃ on GaN, the insulator's conduction edge over the channel's valence edge is 0.38 eV below one group's measured value, and the barrier for holes is within 0.1 eV of one group's measured value. This design may miss by another amount.", "quench_ps": 13.8, "partly_crystallised": false, "strongest_bragg_peak_of_the_cations": 0.23, "barriers_ev": {"electrons": 2.271, "holes": 1.808}, "r2scan_gap_at_one_k_point_ev": 1.619, "largest_force_left_ev_angstrom": 0.091, "structure_from_learned_potential": {"lattice_angstrom": [[9.567, 5.524, 0.0], [-9.567, 5.524, 0.0], [0.0, 0.0, 48.032]], "sites_fractional": [["Ga", 0.9985, 0.5034, 0.5819], ["Ga", 0.1642, 0.8344, 0.5847], ["Ga", 0.0006, 0.003, 0.5849], ["Ga", 0.1728, 0.3374, 0.5838], ["Ga", 0.331, 0.6676, 0.5837], ["Ga", 0.3307, 0.1631, 0.5836], ["Ga", 0.502, 0.5035, 0.5843], ["Ga", 0.6649, 0.8333, 0.5814], ["Ga", 0.506, 0.9996, 0.5902], ["Ga", 0.6667, 0.3359, 0.5841], ["Ga", 0.8349, 0.6676, 0.5813], ["Ga", 0.8304, 0.1647, 0.5862], ["N", 0.1653, 0.6678, 0.5699], ["N", 0.3357, 0.9987, 0.572], ["N", 0.1691, 0.171, 0.5705], ["N", 0.3363, 0.5042, 0.5707], ["N", 0.498, 0.8353, 0.5712], ["N", 0.4992, 0.3347, 0.5715], ["N", 0.6678, 0.6667, 0.5701], ["N", 0.8336, 0.0013, 0.5706], ["N", 0.6664, 0.169, 0.5717], ["N", 0.8307, 0.5001, 0.5691], ["N", 0.9999, 0.8338, 0.5704], ["N", 0.0011, 0.3346, 0.5722], ["Ga", 0.1667, 0.6673, 0.5298], ["Ga", 0.3345, 0.9994, 0.5312], ["Ga", 0.1673, 0.1671, 0.5301], ["Ga", 0.3338, 0.5008, 0.5301], ["Ga", 0.4991, 0.8347, 0.5305], ["Ga", 0.5001, 0.3335, 0.5305], ["Ga", 0.6665, 0.6664, 0.5295], ["Ga", 0.8342, 0.0009, 0.5302], ["Ga", 0.666, 0.1661, 0.531], ["Ga", 0.8325, 0.4994, 0.5291], ["Ga", 0.0009, 0.8339, 0.5299], ["Ga", 0.9997, 0.3327, 0.5307], ["N", 0.0, 0.5, 0.5167], ["N", 0.1667, 0.8333, 0.5167], ["N", 0.0, 0.0, 0.5167], ["N", 0.1667, 0.3333, 0.5167], ["N", 0.3333, 0.6667, 0.5167], ["N", 0.3333, 0.1667, 0.5167], ["N", 0.5, 0.5, 0.5167], ["N", 0.6667, 0.8333, 0.5167], ["N", 0.5, 0.0, 0.5167], ["N", 0.6667, 0.3333, 0.5167], ["N", 0.8333, 0.6667, 0.5167], ["N", 0.8333, 0.1667, 0.5167], ["Ga", 0.0, 0.5, 0.476], ["Ga", 0.1667, 0.8333, 0.476], ["Ga", 0.0, 0.0, 0.476], ["Ga", 0.1667, 0.3333, 0.476], ["Ga", 0.3333, 0.6667, 0.476], ["Ga", 0.3333, 0.1667, 0.476], ["Ga", 0.5, 0.5, 0.476], ["Ga", 0.6667, 0.8333, 0.476], ["Ga", 0.5, 0.0, 0.476], ["Ga", 0.6667, 0.3333, 0.476], ["Ga", 0.8333, 0.6667, 0.476], ["Ga", 0.8333, 0.1667, 0.476], ["N", 0.1667, 0.6667, 0.4627], ["N", 0.3333, 1.0, 0.4627], ["N", 0.1667, 0.1667, 0.4627], ["N", 0.3333, 0.5, 0.4627], ["N", 0.5, 0.8333, 0.4627], ["N", 0.5, 0.3333, 0.4627], ["N", 0.6667, 0.6667, 0.4627], ["N", 0.8333, 1.0, 0.4627], ["N", 0.6667, 0.1667, 0.4627], ["N", 0.8333, 0.5, 0.4627], ["N", 0.0, 0.8333, 0.4627], ["N", 1.0, 0.3333, 0.4627], ["Ga", 0.1667, 0.6667, 0.4219], ["Ga", 0.3333, 1.0, 0.4219], ["Ga", 0.1667, 0.1667, 0.4219], ["Ga", 0.3333, 0.5, 0.4219], ["Ga", 0.5, 0.8333, 0.4219], ["Ga", 0.5, 0.3333, 0.4219], ["Ga", 0.6667, 0.6667, 0.4219], ["Ga", 0.8333, 1.0, 0.4219], ["Ga", 0.6667, 0.1667, 0.4219], ["Ga", 0.8333, 0.5, 0.4219], ["Ga", 0.0, 0.8333, 0.4219], ["Ga", 1.0, 0.3333, 0.4219], ["N", 0.0, 0.5, 0.4086], ["N", 0.1667, 0.8333, 0.4086], ["N", 0.0, 0.0, 0.4086], ["N", 0.1667, 0.3333, 0.4086], ["N", 0.3333, 0.6667, 0.4086], ["N", 0.3333, 0.1667, 0.4086], ["N", 0.5, 0.5, 0.4086], ["N", 0.6667, 0.8333, 0.4086], ["N", 0.5, 0.0, 0.4086], ["N", 0.6667, 0.3333, 0.4086], ["N", 0.8333, 0.6667, 0.4086], ["N", 0.8333, 0.1667, 0.4086], ["Ga", 0.0, 0.5, 0.3679], ["Ga", 0.1667, 0.8333, 0.3679], ["Ga", 0.0, 0.0, 0.3679], ["Ga", 0.1667, 0.3333, 0.3679], ["Ga", 0.3333, 0.6667, 0.3679], ["Ga", 0.3333, 0.1667, 0.3679], ["Ga", 0.5, 0.5, 0.3679], ["Ga", 0.6667, 0.8333, 0.3679], ["Ga", 0.5, 0.0, 0.3679], ["Ga", 0.6667, 0.3333, 0.3679], ["Ga", 0.8333, 0.6667, 0.3679], ["Ga", 0.8333, 0.1667, 0.3679], ["N", 0.1667, 0.6667, 0.3545], ["N", 0.3333, 1.0, 0.3545], ["N", 0.1667, 0.1667, 0.3545], ["N", 0.3333, 0.5, 0.3545], ["N", 0.5, 0.8333, 0.3545], ["N", 0.5, 0.3333, 0.3545], ["N", 0.6667, 0.6667, 0.3545], ["N", 0.8333, 1.0, 0.3545], ["N", 0.6667, 0.1667, 0.3545], ["N", 0.8333, 0.5, 0.3545], ["N", 0.0, 0.8333, 0.3545], ["N", 1.0, 0.3333, 0.3545], ["H", 0.3333, 1.0, 0.3333], ["H", 0.1667, 0.1667, 0.3333], ["H", 0.3333, 0.5, 0.3333], ["H", 0.5, 0.8333, 0.3333], ["H", 0.6667, 0.6667, 0.3333], ["H", 0.6667, 0.1667, 0.3333], ["H", 0.8333, 0.5, 0.3333], ["H", 0.0, 0.8333, 0.3333], ["H", 1.0, 0.3333, 0.3333], ["Ga", 0.996, 0.4939, 0.0005], ["Ga", 0.1678, 0.832, 0.0023], ["Ga", 0.0065, 0.9976, 0.9981], ["Ga", 0.1611, 0.3279, 0.9995], ["Ga", 0.3353, 0.6634, 0.0031], ["Ga", 0.3408, 0.1707, 0.9989], ["Ga", 0.5001, 0.5006, 0.0014], ["Ga", 0.6678, 0.8309, 0.0009], ["Ga", 0.4963, 0.993, 0.0005], ["Ga", 0.6699, 0.34, 0.0011], ["Ga", 0.8389, 0.6664, 0.0015], ["Ga", 0.8332, 0.1668, 0.9991], ["N", 0.1672, 0.6643, 0.0131], ["N", 0.3342, 0.0007, 0.0129], ["N", 0.1709, 0.1632, 0.012], ["N", 0.3297, 0.4944, 0.014], ["N", 0.5026, 0.8321, 0.0149], ["N", 0.5, 0.3352, 0.0142], ["N", 0.6707, 0.6659, 0.0135], ["N", 0.8376, 0.999, 0.0111], ["N", 0.6634, 0.1656, 0.0119], ["N", 0.8339, 0.5008, 0.0148], ["N", 0.0033, 0.8341, 0.0147], ["N", 0.9963, 0.3279, 0.0148], ["Ga", 0.166, 0.6657, 0.0543], ["Ga", 0.3338, 0.001, 0.054], ["Ga", 0.1673, 0.1661, 0.0532], ["Ga", 0.3322, 0.4981, 0.0544], ["Ga", 0.5008, 0.8336, 0.0549], ["Ga", 0.4996, 0.3333, 0.0544], ["Ga", 0.6674, 0.6664, 0.0542], ["Ga", 0.8349, 0.0006, 0.0532], ["Ga", 0.6669, 0.1669, 0.0535], ["Ga", 0.8335, 0.5001, 0.0547], ["Ga", 0.0002, 0.834, 0.0546], ["Ga", 0.9996, 0.3325, 0.0543], ["N", 0.0, 0.5, 0.0674], ["N", 0.1667, 0.8333, 0.0674], ["N", 0.0, 0.0, 0.0674], ["N", 0.1667, 0.3333, 0.0674], ["N", 0.3333, 0.6667, 0.0674], ["N", 0.3333, 0.1667, 0.0674], ["N", 0.5, 0.5, 0.0674], ["N", 0.6667, 0.8333, 0.0674], ["N", 0.5, 0.0, 0.0674], ["N", 0.6667, 0.3333, 0.0674], ["N", 0.8333, 0.6667, 0.0674], ["N", 0.8333, 0.1667, 0.0674], ["Ga", 0.0, 0.5, 0.1081], ["Ga", 0.1667, 0.8333, 0.1081], ["Ga", 0.0, 0.0, 0.1081], ["Ga", 0.1667, 0.3333, 0.1081], ["Ga", 0.3333, 0.6667, 0.1081], ["Ga", 0.3333, 0.1667, 0.1081], ["Ga", 0.5, 0.5, 0.1081], ["Ga", 0.6667, 0.8333, 0.1081], ["Ga", 0.5, 0.0, 0.1081], ["Ga", 0.6667, 0.3333, 0.1081], ["Ga", 0.8333, 0.6667, 0.1081], ["Ga", 0.8333, 0.1667, 0.1081], ["N", 0.1667, 0.6667, 0.1215], ["N", 0.3333, 1.0, 0.1215], ["N", 0.1667, 0.1667, 0.1215], ["N", 0.3333, 0.5, 0.1215], ["N", 0.5, 0.8333, 0.1215], ["N", 0.5, 0.3333, 0.1215], ["N", 0.6667, 0.6667, 0.1215], ["N", 0.8333, 1.0, 0.1215], ["N", 0.6667, 0.1667, 0.1215], ["N", 0.8333, 0.5, 0.1215], ["N", 0.0, 0.8333, 0.1215], ["N", 1.0, 0.3333, 0.1215], ["Ga", 0.1667, 0.6667, 0.1622], ["Ga", 0.3333, 1.0, 0.1622], ["Ga", 0.1667, 0.1667, 0.1622], ["Ga", 0.3333, 0.5, 0.1622], ["Ga", 0.5, 0.8333, 0.1622], ["Ga", 0.5, 0.3333, 0.1622], ["Ga", 0.6667, 0.6667, 0.1622], ["Ga", 0.8333, 1.0, 0.1622], ["Ga", 0.6667, 0.1667, 0.1622], ["Ga", 0.8333, 0.5, 0.1622], ["Ga", 0.0, 0.8333, 0.1622], ["Ga", 1.0, 0.3333, 0.1622], ["N", 0.0, 0.5, 0.1755], ["N", 0.1667, 0.8333, 0.1755], ["N", 0.0, 0.0, 0.1755], ["N", 0.1667, 0.3333, 0.1755], ["N", 0.3333, 0.6667, 0.1755], ["N", 0.3333, 0.1667, 0.1755], ["N", 0.5, 0.5, 0.1755], ["N", 0.6667, 0.8333, 0.1755], ["N", 0.5, 0.0, 0.1755], ["N", 0.6667, 0.3333, 0.1755], ["N", 0.8333, 0.6667, 0.1755], ["N", 0.8333, 0.1667, 0.1755], ["Ga", 0.0, 0.5, 0.2163], ["Ga", 0.1667, 0.8333, 0.2163], ["Ga", 0.0, 0.0, 0.2163], ["Ga", 0.1667, 0.3333, 0.2163], ["Ga", 0.3333, 0.6667, 0.2163], ["Ga", 0.3333, 0.1667, 0.2163], ["Ga", 0.5, 0.5, 0.2163], ["Ga", 0.6667, 0.8333, 0.2163], ["Ga", 0.5, 0.0, 0.2163], ["Ga", 0.6667, 0.3333, 0.2163], ["Ga", 0.8333, 0.6667, 0.2163], ["Ga", 0.8333, 0.1667, 0.2163], ["N", 0.1667, 0.6667, 0.2296], ["N", 0.3333, 1.0, 0.2296], ["N", 0.1667, 0.1667, 0.2296], ["N", 0.3333, 0.5, 0.2296], ["N", 0.5, 0.8333, 0.2296], ["N", 0.5, 0.3333, 0.2296], ["N", 0.6667, 0.6667, 0.2296], ["N", 0.8333, 1.0, 0.2296], ["N", 0.6667, 0.1667, 0.2296], ["N", 0.8333, 0.5, 0.2296], ["N", 0.0, 0.8333, 0.2296], ["N", 1.0, 0.3333, 0.2296], ["H", 0.3333, 1.0, 0.2508], ["H", 0.1667, 0.1667, 0.2508], ["H", 0.3333, 0.5, 0.2508], ["H", 0.5, 0.8333, 0.2508], ["H", 0.6667, 0.6667, 0.2508], ["H", 0.6667, 0.1667, 0.2508], ["H", 0.8333, 0.5, 0.2508], ["H", 0.0, 0.8333, 0.2508], ["H", 1.0, 0.3333, 0.2508], ["Ga", 0.929, 0.6479, 0.8934], ["O", 0.3766, 0.1662, 0.621], ["P", 0.1285, 0.5349, 0.903], ["O", 0.4893, 0.6741, 0.9208], ["Ga", 0.0263, 0.012, 0.6557], ["O", 0.6457, 0.3862, 0.9647], ["O", 0.408, 0.1419, 0.8252], ["O", 0.0588, 0.0015, 0.6191], ["O", 0.5223, 0.5427, 0.7163], ["O", 0.4177, 0.3085, 0.6623], ["O", 0.0247, 0.5029, 0.7737], ["Ga", 0.2439, 0.8157, 0.7009], ["O", 0.4074, 0.9125, 0.6241], ["Ga", 0.7522, 0.9867, 0.6418], ["O", 0.8795, 0.7527, 0.8122], ["O", 0.9568, 0.5028, 0.6198], ["O", 0.6788, 0.5654, 0.7672], ["O", 0.8939, 0.6891, 0.9641], ["P", 0.5201, 0.9359, 0.8898], ["O", 0.0409, 0.5769, 0.8846], ["O", 0.4773, 0.9588, 0.9622], ["P", 0.1638, 0.0486, 0.7198], ["O", 0.1066, 0.0387, 0.7494], ["O", 0.2498, 0.5419, 0.8867], ["P", 0.3991, 0.1706, 0.7945], ["O", 0.0523, 0.4076, 0.72], ["Ga", 0.6929, 0.9877, 0.7154], ["O", 0.9265, 0.3066, 0.8206], ["O", 0.6021, 0.9541, 0.7539], ["O", 0.3866, 0.8889, 0.9076], ["O", 0.8182, 0.6384, 0.6224], ["O", 0.6484, 0.9958, 0.9095], ["O", 0.0397, 0.4157, 0.6678], ["O", 0.1772, 0.6325, 0.9284], ["O", 0.7539, 0.0441, 0.8106], ["O", 0.6952, 0.2665, 0.6772], ["O", 0.6957, 0.3762, 0.6233], ["O", 0.6543, 0.0784, 0.6224], ["O", 0.412, 0.4171, 0.7606], ["Ga", 0.4406, 0.6277, 0.8813], ["O", 0.6679, 0.0022, 0.6758], ["O", 0.0592, 0.2471, 0.7684], ["O", 0.4342, 0.0885, 0.6664], ["O", 0.2883, 0.495, 0.7992], ["P", 0.6615, 0.2795, 0.7075], ["O", 0.3945, 0.1951, 0.9605], ["O", 0.3764, 0.8382, 0.7244], ["O", 0.2106, 0.0621, 0.6635], ["O", 0.7721, 0.6623, 0.7008], ["P", 0.5987, 0.4404, 0.893], ["O", 0.0555, 0.6807, 0.702], ["O", 0.489, 0.5369, 0.9636], ["O", 0.6351, 0.8, 0.9626], ["Ga", 0.6989, 0.7059, 0.6395], ["O", 0.6589, 0.825, 0.6195], ["O", 0.265, 0.9922, 0.7181], ["O", 0.3013, 0.4342, 0.6822], ["O", 0.5304, 0.0472, 0.8699], ["Ga", 0.9911, 0.3306, 0.9486], ["O", 0.2017, 0.3595, 0.6232], ["O", 0.5794, 0.3276, 0.8725], ["O", 0.8363, 0.885, 0.6574], ["O", 0.5386, 0.3177, 0.7861], ["P", 0.832, 0.505, 0.6334], ["Ga", 0.0308, 0.2927, 0.6416], ["Ga", 0.6625, 0.9034, 0.784], ["Ga", 0.9598, 0.4855, 0.693], ["O", 0.5188, 0.7326, 0.7978], ["O", 0.8172, 0.5042, 0.8252], ["O", 0.5859, 0.1977, 0.9298], ["Ga", 0.8445, 0.7417, 0.7751], ["O", 0.6621, 0.8034, 0.7151], ["O", 0.5449, 0.3116, 0.7133], ["P", 0.2785, 0.7798, 0.6341], ["P", 0.7897, 0.1975, 0.8062], ["O", 0.5181, 0.5085, 0.8077], ["O", 0.0268, 0.9517, 0.9604], ["O", 0.8721, 0.1088, 0.7269], ["O", 0.3712, 0.682, 0.964], ["O", 0.8116, 0.1601, 0.96], ["O", 0.7958, 0.2285, 0.7749], ["O", 0.2893, 0.6538, 0.6224], ["Ga", 0.5988, 0.1029, 0.6566], ["Ga", 0.9634, 0.345, 0.7541], ["O", 0.4011, 0.0633, 0.775], ["O", 0.8047, 0.3931, 0.7193], ["P", 0.501, 0.6707, 0.9516], ["Ga", 0.3644, 0.4467, 0.6458], ["Ga", 0.3179, 0.8041, 0.9412], ["O", 0.012, 0.7952, 0.9191], ["O", 0.2772, 0.772, 0.6657], ["Ga", 0.4617, 0.9955, 0.7448], ["O", 0.0599, 0.6741, 0.8246], ["O", 0.9665, 0.7482, 0.7514], ["Ga", 0.1143, 0.3315, 0.6938], ["O", 0.7479, 0.5226, 0.9042], ["O", 0.5848, 0.649, 0.6704], ["P", 0.4325, 0.5916, 0.8122], ["O", 0.9545, 0.4552, 0.9649], ["O", 0.9066, 0.712, 0.8603], ["O", 0.1167, 0.291, 0.9636], ["O", 0.1502, 0.7844, 0.6226], ["Ga", 0.2379, 0.3309, 0.7795], ["O", 0.5159, 0.8165, 0.8735], ["O", 0.5153, 0.5356, 0.6226], ["O", 0.4193, 0.597, 0.8427], ["P", 0.9163, 0.6622, 0.8308], ["Ga", 0.6424, 0.0746, 0.9419], ["P", 0.5327, 0.2827, 0.9448], ["Ga", 0.4149, 0.3647, 0.7008], ["P", 0.0182, 0.8151, 0.9504], ["O", 0.0341, 0.1764, 0.6699], ["Ga", 0.559, 0.1911, 0.8481], ["O", 0.164, 0.8269, 0.9614], ["O", 0.8194, 0.897, 0.772], ["O", 0.6114, 0.1342, 0.7218], ["P", 0.3556, 0.1522, 0.6522], ["P", 0.5408, 0.4574, 0.7783], ["O", 0.6709, 0.212, 0.8193], ["Ga", 0.9533, 0.062, 0.754], ["O", 0.0322, 0.9472, 0.7019], ["O", 0.854, 0.5254, 0.6642], ["O", 0.235, 0.2077, 0.7125], ["O", 0.2735, 0.1923, 0.7928], ["Ga", 0.946, 0.7528, 0.715], ["O", 0.0316, 0.3825, 0.9122], ["O", 0.5066, 0.3643, 0.9206], ["O", 0.5395, 0.528, 0.8825], ["Ga", 0.9737, 0.4904, 0.8086], ["O", 0.901, 0.1494, 0.6213], ["P", 0.6366, 0.6697, 0.7011]]}, "structure_after_r2scan": {"lattice_angstrom": [[9.567, 5.524, 0.0], [-9.567, 5.524, 0.0], [0.0, 0.0, 48.032]], "sites_fractional": [["Ga", 0.9977, 0.5036, 0.5818], ["Ga", 0.1643, 0.8344, 0.5845], ["Ga", 0.0001, 0.0023, 0.5849], ["Ga", 0.1719, 0.337, 0.584], ["Ga", 0.33, 0.6674, 0.5839], ["Ga", 0.331, 0.1633, 0.5833], ["Ga", 0.5008, 0.5033, 0.5842], ["Ga", 0.6645, 0.8334, 0.5812], ["Ga", 0.5054, 0.9989, 0.5903], ["Ga", 0.6661, 0.3353, 0.5839], ["Ga", 0.8341, 0.6677, 0.5813], ["Ga", 0.8312, 0.1652, 0.5856], ["N", 0.1647, 0.6676, 0.5698], ["N", 0.3355, 0.9989, 0.5718], ["N", 0.1687, 0.1705, 0.5706], ["N", 0.3352, 0.504, 0.5707], ["N", 0.4972, 0.8346, 0.5711], ["N", 0.4991, 0.3351, 0.5714], ["N", 0.6672, 0.6665, 0.57], ["N", 0.8334, 0.0014, 0.5703], ["N", 0.6666, 0.1691, 0.5717], ["N", 0.83, 0.5004, 0.569], ["N", 0.9997, 0.8337, 0.5704], ["N", 0.0014, 0.3353, 0.572], ["Ga", 0.1668, 0.6674, 0.5298], ["Ga", 0.3345, 0.9994, 0.5312], ["Ga", 0.1672, 0.1672, 0.5302], ["Ga", 0.3336, 0.5008, 0.5302], ["Ga", 0.4988, 0.8346, 0.5306], ["Ga", 0.5, 0.3336, 0.5305], ["Ga", 0.6665, 0.6664, 0.5296], ["Ga", 0.8342, 0.0009, 0.5301], ["Ga", 0.6659, 0.166, 0.531], ["Ga", 0.8324, 0.4996, 0.5291], ["Ga", 0.0009, 0.8338, 0.53], ["Ga", 0.9999, 0.3329, 0.5307], ["N", 0.0, 0.5, 0.5167], ["N", 0.1667, 0.8333, 0.5167], ["N", 0.0, 0.0, 0.5167], ["N", 0.1667, 0.3333, 0.5167], ["N", 0.3333, 0.6667, 0.5167], ["N", 0.3333, 0.1667, 0.5167], ["N", 0.5, 0.5, 0.5167], ["N", 0.6667, 0.8333, 0.5167], ["N", 0.5, 0.0, 0.5167], ["N", 0.6667, 0.3333, 0.5167], ["N", 0.8333, 0.6667, 0.5167], ["N", 0.8333, 0.1667, 0.5167], ["Ga", 0.0, 0.5, 0.476], ["Ga", 0.1667, 0.8333, 0.476], ["Ga", 0.0, 0.0, 0.476], ["Ga", 0.1667, 0.3333, 0.476], ["Ga", 0.3333, 0.6667, 0.476], ["Ga", 0.3333, 0.1667, 0.476], ["Ga", 0.5, 0.5, 0.476], ["Ga", 0.6667, 0.8333, 0.476], ["Ga", 0.5, 0.0, 0.476], ["Ga", 0.6667, 0.3333, 0.476], ["Ga", 0.8333, 0.6667, 0.476], ["Ga", 0.8333, 0.1667, 0.476], ["N", 0.1667, 0.6667, 0.4627], ["N", 0.3333, 1.0, 0.4627], ["N", 0.1667, 0.1667, 0.4627], ["N", 0.3333, 0.5, 0.4627], ["N", 0.5, 0.8333, 0.4627], ["N", 0.5, 0.3333, 0.4627], ["N", 0.6667, 0.6667, 0.4627], ["N", 0.8333, 1.0, 0.4627], ["N", 0.6667, 0.1667, 0.4627], ["N", 0.8333, 0.5, 0.4627], ["N", 0.0, 0.8333, 0.4627], ["N", 1.0, 0.3333, 0.4627], ["Ga", 0.1667, 0.6667, 0.4219], ["Ga", 0.3333, 1.0, 0.4219], ["Ga", 0.1667, 0.1667, 0.4219], ["Ga", 0.3333, 0.5, 0.4219], ["Ga", 0.5, 0.8333, 0.4219], ["Ga", 0.5, 0.3333, 0.4219], ["Ga", 0.6667, 0.6667, 0.4219], ["Ga", 0.8333, 1.0, 0.4219], ["Ga", 0.6667, 0.1667, 0.4219], ["Ga", 0.8333, 0.5, 0.4219], ["Ga", 0.0, 0.8333, 0.4219], ["Ga", 1.0, 0.3333, 0.4219], ["N", 0.0, 0.5, 0.4086], ["N", 0.1667, 0.8333, 0.4086], ["N", 0.0, 0.0, 0.4086], ["N", 0.1667, 0.3333, 0.4086], ["N", 0.3333, 0.6667, 0.4086], ["N", 0.3333, 0.1667, 0.4086], ["N", 0.5, 0.5, 0.4086], ["N", 0.6667, 0.8333, 0.4086], ["N", 0.5, 0.0, 0.4086], ["N", 0.6667, 0.3333, 0.4086], ["N", 0.8333, 0.6667, 0.4086], ["N", 0.8333, 0.1667, 0.4086], ["Ga", 0.0, 0.5, 0.3679], ["Ga", 0.1667, 0.8333, 0.3679], ["Ga", 0.0, 0.0, 0.3679], ["Ga", 0.1667, 0.3333, 0.3679], ["Ga", 0.3333, 0.6667, 0.3679], ["Ga", 0.3333, 0.1667, 0.3679], ["Ga", 0.5, 0.5, 0.3679], ["Ga", 0.6667, 0.8333, 0.3679], ["Ga", 0.5, 0.0, 0.3679], ["Ga", 0.6667, 0.3333, 0.3679], ["Ga", 0.8333, 0.6667, 0.3679], ["Ga", 0.8333, 0.1667, 0.3679], ["N", 0.1667, 0.6667, 0.3545], ["N", 0.3333, 1.0, 0.3545], ["N", 0.1667, 0.1667, 0.3545], ["N", 0.3333, 0.5, 0.3545], ["N", 0.5, 0.8333, 0.3545], ["N", 0.5, 0.3333, 0.3545], ["N", 0.6667, 0.6667, 0.3545], ["N", 0.8333, 1.0, 0.3545], ["N", 0.6667, 0.1667, 0.3545], ["N", 0.8333, 0.5, 0.3545], ["N", 0.0, 0.8333, 0.3545], ["N", 1.0, 0.3333, 0.3545], ["H", 0.3333, 1.0, 0.3333], ["H", 0.1667, 0.1667, 0.3333], ["H", 0.3333, 0.5, 0.3333], ["H", 0.5, 0.8333, 0.3333], ["H", 0.6667, 0.6667, 0.3333], ["H", 0.6667, 0.1667, 0.3333], ["H", 0.8333, 0.5, 0.3333], ["H", 0.0, 0.8333, 0.3333], ["H", 1.0, 0.3333, 0.3333], ["Ga", 0.9956, 0.4936, 0.0001], ["Ga", 0.1679, 0.8327, 0.002], ["Ga", 0.0063, 0.9982, 0.998], ["Ga", 0.1609, 0.3278, 0.9992], ["Ga", 0.335, 0.6637, 0.0028], ["Ga", 0.3412, 0.1712, 0.9986], ["Ga", 0.5001, 0.5013, 0.0011], ["Ga", 0.6672, 0.8311, 0.0007], ["Ga", 0.4964, 0.9932, 0.0002], ["Ga", 0.6697, 0.3406, 0.0007], ["Ga", 0.839, 0.6669, 0.0011], ["Ga", 0.8325, 0.1669, 0.9988], ["N", 0.1671, 0.6647, 0.0129], ["N", 0.3344, 0.0012, 0.0128], ["N", 0.1712, 0.1634, 0.0119], ["N", 0.3297, 0.4949, 0.0139], ["N", 0.5023, 0.8323, 0.0148], ["N", 0.5001, 0.336, 0.014], ["N", 0.6709, 0.6665, 0.0133], ["N", 0.8372, 0.9991, 0.0111], ["N", 0.6632, 0.1662, 0.0118], ["N", 0.8339, 0.5013, 0.0146], ["N", 0.0035, 0.8345, 0.0145], ["N", 0.9959, 0.3276, 0.0146], ["Ga", 0.166, 0.6657, 0.0541], ["Ga", 0.3337, 0.001, 0.0539], ["Ga", 0.1674, 0.1662, 0.0531], ["Ga", 0.3321, 0.4982, 0.0543], ["Ga", 0.5007, 0.8337, 0.0548], ["Ga", 0.4996, 0.3335, 0.0543], ["Ga", 0.6675, 0.6665, 0.0541], ["Ga", 0.8347, 0.0005, 0.0531], ["Ga", 0.6667, 0.167, 0.0534], ["Ga", 0.8335, 0.5002, 0.0545], ["Ga", 0.0002, 0.8339, 0.0546], ["Ga", 0.9995, 0.3325, 0.0542], ["N", 0.0, 0.5, 0.0674], ["N", 0.1667, 0.8333, 0.0674], ["N", 0.0, 0.0, 0.0674], ["N", 0.1667, 0.3333, 0.0674], ["N", 0.3333, 0.6667, 0.0674], ["N", 0.3333, 0.1667, 0.0674], ["N", 0.5, 0.5, 0.0674], ["N", 0.6667, 0.8333, 0.0674], ["N", 0.5, 0.0, 0.0674], ["N", 0.6667, 0.3333, 0.0674], ["N", 0.8333, 0.6667, 0.0674], ["N", 0.8333, 0.1667, 0.0674], ["Ga", 0.0, 0.5, 0.1081], ["Ga", 0.1667, 0.8333, 0.1081], ["Ga", 0.0, 0.0, 0.1081], ["Ga", 0.1667, 0.3333, 0.1081], ["Ga", 0.3333, 0.6667, 0.1081], ["Ga", 0.3333, 0.1667, 0.1081], ["Ga", 0.5, 0.5, 0.1081], ["Ga", 0.6667, 0.8333, 0.1081], ["Ga", 0.5, 0.0, 0.1081], ["Ga", 0.6667, 0.3333, 0.1081], ["Ga", 0.8333, 0.6667, 0.1081], ["Ga", 0.8333, 0.1667, 0.1081], ["N", 0.1667, 0.6667, 0.1215], ["N", 0.3333, 1.0, 0.1215], ["N", 0.1667, 0.1667, 0.1215], ["N", 0.3333, 0.5, 0.1215], ["N", 0.5, 0.8333, 0.1215], ["N", 0.5, 0.3333, 0.1215], ["N", 0.6667, 0.6667, 0.1215], ["N", 0.8333, 1.0, 0.1215], ["N", 0.6667, 0.1667, 0.1215], ["N", 0.8333, 0.5, 0.1215], ["N", 0.0, 0.8333, 0.1215], ["N", 1.0, 0.3333, 0.1215], ["Ga", 0.1667, 0.6667, 0.1622], ["Ga", 0.3333, 1.0, 0.1622], ["Ga", 0.1667, 0.1667, 0.1622], ["Ga", 0.3333, 0.5, 0.1622], ["Ga", 0.5, 0.8333, 0.1622], ["Ga", 0.5, 0.3333, 0.1622], ["Ga", 0.6667, 0.6667, 0.1622], ["Ga", 0.8333, 1.0, 0.1622], ["Ga", 0.6667, 0.1667, 0.1622], ["Ga", 0.8333, 0.5, 0.1622], ["Ga", 0.0, 0.8333, 0.1622], ["Ga", 1.0, 0.3333, 0.1622], ["N", 0.0, 0.5, 0.1755], ["N", 0.1667, 0.8333, 0.1755], ["N", 0.0, 0.0, 0.1755], ["N", 0.1667, 0.3333, 0.1755], ["N", 0.3333, 0.6667, 0.1755], ["N", 0.3333, 0.1667, 0.1755], ["N", 0.5, 0.5, 0.1755], ["N", 0.6667, 0.8333, 0.1755], ["N", 0.5, 0.0, 0.1755], ["N", 0.6667, 0.3333, 0.1755], ["N", 0.8333, 0.6667, 0.1755], ["N", 0.8333, 0.1667, 0.1755], ["Ga", 0.0, 0.5, 0.2163], ["Ga", 0.1667, 0.8333, 0.2163], ["Ga", 0.0, 0.0, 0.2163], ["Ga", 0.1667, 0.3333, 0.2163], ["Ga", 0.3333, 0.6667, 0.2163], ["Ga", 0.3333, 0.1667, 0.2163], ["Ga", 0.5, 0.5, 0.2163], ["Ga", 0.6667, 0.8333, 0.2163], ["Ga", 0.5, 0.0, 0.2163], ["Ga", 0.6667, 0.3333, 0.2163], ["Ga", 0.8333, 0.6667, 0.2163], ["Ga", 0.8333, 0.1667, 0.2163], ["N", 0.1667, 0.6667, 0.2296], ["N", 0.3333, 1.0, 0.2296], ["N", 0.1667, 0.1667, 0.2296], ["N", 0.3333, 0.5, 0.2296], ["N", 0.5, 0.8333, 0.2296], ["N", 0.5, 0.3333, 0.2296], ["N", 0.6667, 0.6667, 0.2296], ["N", 0.8333, 1.0, 0.2296], ["N", 0.6667, 0.1667, 0.2296], ["N", 0.8333, 0.5, 0.2296], ["N", 0.0, 0.8333, 0.2296], ["N", 1.0, 0.3333, 0.2296], ["H", 0.3333, 1.0, 0.2508], ["H", 0.1667, 0.1667, 0.2508], ["H", 0.3333, 0.5, 0.2508], ["H", 0.5, 0.8333, 0.2508], ["H", 0.6667, 0.6667, 0.2508], ["H", 0.6667, 0.1667, 0.2508], ["H", 0.8333, 0.5, 0.2508], ["H", 0.0, 0.8333, 0.2508], ["H", 1.0, 0.3333, 0.2508], ["Ga", 0.9274, 0.6516, 0.8931], ["O", 0.3733, 0.1662, 0.6207], ["P", 0.1251, 0.5351, 0.9031], ["O", 0.4888, 0.6743, 0.9207], ["Ga", 0.0206, 0.0103, 0.6565], ["O", 0.6452, 0.3852, 0.9642], ["O", 0.411, 0.1457, 0.8245], ["O", 0.0481, 0.9987, 0.6197], ["O", 0.5182, 0.5381, 0.7157], ["O", 0.4173, 0.3091, 0.662], ["O", 0.0371, 0.5148, 0.7748], ["Ga", 0.2404, 0.8144, 0.7012], ["O", 0.4014, 0.9093, 0.6234], ["Ga", 0.7484, 0.9864, 0.6419], ["O", 0.9, 0.7676, 0.8115], ["O", 0.9546, 0.5034, 0.6195], ["O", 0.68, 0.5727, 0.7678], ["O", 0.8931, 0.6898, 0.9637], ["P", 0.5183, 0.937, 0.8894], ["O", 0.0338, 0.5733, 0.885], ["O", 0.4758, 0.959, 0.9619], ["P", 0.1582, 0.0457, 0.7196], ["O", 0.1, 0.034, 0.7491], ["O", 0.2466, 0.5451, 0.8865], ["P", 0.4022, 0.175, 0.7939], ["O", 0.046, 0.4084, 0.7201], ["Ga", 0.6908, 0.9863, 0.7152], ["O", 0.9313, 0.3125, 0.8208], ["O", 0.6029, 0.9553, 0.7542], ["O", 0.385, 0.8898, 0.9074], ["O", 0.8133, 0.6363, 0.6222], ["O", 0.6475, 0.9982, 0.9089], ["O", 0.0331, 0.4134, 0.6679], ["O", 0.1739, 0.6339, 0.9284], ["O", 0.7573, 0.0522, 0.8102], ["O", 0.6893, 0.2665, 0.6769], ["O", 0.6944, 0.3747, 0.6228], ["O", 0.6475, 0.0749, 0.6227], ["O", 0.4146, 0.424, 0.7607], ["Ga", 0.4378, 0.6283, 0.8812], ["O", 0.6651, 0.002, 0.6758], ["O", 0.0628, 0.2517, 0.7675], ["O", 0.4282, 0.0848, 0.6657], ["O", 0.2892, 0.4992, 0.7987], ["P", 0.657, 0.2791, 0.7075], ["O", 0.3928, 0.1964, 0.9601], ["O", 0.3789, 0.8421, 0.7235], ["O", 0.2071, 0.0658, 0.663], ["O", 0.7668, 0.6639, 0.6992], ["P", 0.5973, 0.4424, 0.8928], ["O", 0.0513, 0.6804, 0.7012], ["O", 0.4885, 0.5378, 0.9633], ["O", 0.6338, 0.8013, 0.9623], ["Ga", 0.6947, 0.7054, 0.6398], ["O", 0.6583, 0.8252, 0.6191], ["O", 0.2584, 0.9887, 0.7175], ["O", 0.2941, 0.4295, 0.6822], ["O", 0.5275, 0.0469, 0.8692], ["Ga", 0.9893, 0.3282, 0.9483], ["O", 0.1992, 0.358, 0.6233], ["O", 0.583, 0.3319, 0.8723], ["O", 0.8303, 0.8829, 0.6576], ["O", 0.541, 0.3233, 0.7858], ["P", 0.8293, 0.5045, 0.6332], ["Ga", 0.0284, 0.2919, 0.6417], ["Ga", 0.6633, 0.9069, 0.7846], ["Ga", 0.9542, 0.485, 0.6929], ["O", 0.519, 0.7363, 0.7985], ["O", 0.8254, 0.5163, 0.8239], ["O", 0.5835, 0.1969, 0.9293], ["Ga", 0.8485, 0.7475, 0.7751], ["O", 0.6516, 0.799, 0.7148], ["O", 0.5369, 0.3058, 0.7133], ["P", 0.2738, 0.7779, 0.6341], ["P", 0.794, 0.2058, 0.8062], ["O", 0.5173, 0.5115, 0.8082], ["O", 0.025, 0.9524, 0.9603], ["O", 0.8714, 0.1034, 0.7257], ["O", 0.3698, 0.6823, 0.9637], ["O", 0.81, 0.1589, 0.9596], ["O", 0.8021, 0.2385, 0.7749], ["O", 0.2849, 0.6517, 0.6223], ["Ga", 0.5948, 0.1019, 0.657], ["Ga", 0.9725, 0.3568, 0.7553], ["O", 0.4053, 0.0699, 0.7741], ["O", 0.7988, 0.397, 0.7186], ["P", 0.4999, 0.6715, 0.9514], ["Ga", 0.3623, 0.4468, 0.6461], ["Ga", 0.3165, 0.8046, 0.9409], ["O", 0.0124, 0.7984, 0.9189], ["O", 0.2721, 0.7712, 0.6656], ["Ga", 0.4634, 0.9959, 0.7448], ["O", 0.07, 0.6806, 0.8264], ["O", 0.9613, 0.7457, 0.7501], ["Ga", 0.107, 0.3299, 0.6941], ["O", 0.746, 0.5282, 0.904], ["O", 0.5757, 0.6472, 0.67], ["P", 0.4317, 0.5944, 0.8124], ["O", 0.9532, 0.4535, 0.9645], ["O", 0.9098, 0.7187, 0.8601], ["O", 0.1167, 0.2913, 0.9633], ["O", 0.146, 0.783, 0.6223], ["Ga", 0.2405, 0.3344, 0.7793], ["O", 0.514, 0.8172, 0.8733], ["O", 0.5115, 0.5352, 0.6224], ["O", 0.4138, 0.5967, 0.8428], ["P", 0.9269, 0.6723, 0.8307], ["Ga", 0.6403, 0.0741, 0.9416], ["P", 0.5314, 0.2826, 0.9444], ["Ga", 0.4084, 0.3601, 0.7008], ["P", 0.0176, 0.8165, 0.9502], ["O", 0.0279, 0.1752, 0.6701], ["Ga", 0.5602, 0.1938, 0.8479], ["O", 0.1631, 0.8287, 0.9612], ["O", 0.8195, 0.9003, 0.7725], ["O", 0.6114, 0.1346, 0.7216], ["P", 0.3527, 0.1525, 0.6519], ["P", 0.5422, 0.4632, 0.7786], ["O", 0.6759, 0.2214, 0.8193], ["Ga", 0.9517, 0.0646, 0.7539], ["O", 0.0275, 0.9467, 0.7011], ["O", 0.8504, 0.525, 0.6639], ["O", 0.2308, 0.2051, 0.7128], ["O", 0.2757, 0.1948, 0.7916], ["Ga", 0.94, 0.7515, 0.714], ["O", 0.0314, 0.3818, 0.9122], ["O", 0.5051, 0.3641, 0.9203], ["O", 0.5347, 0.5265, 0.8821], ["Ga", 0.9835, 0.4984, 0.8097], ["O", 0.8961, 0.1515, 0.6212], ["P", 0.6293, 0.6671, 0.7007]]}, "definitions": "The barrier for holes is the channel's valence edge less the insulator's, and that for electrons is the insulator's conduction edge less the channel's. By our own rule, the glass's valence edge passes over one filled level for every 20 anions, which in oxides usually puts it 0.2 to 0.7 eV under the highest, and with nitrogen can put it further. Its conduction edge passes over up to as many empty levels that are spread over fewer than ten atoms.", "run_times": ["r²SCAN and HSE06 on the channel's crystal (4 atoms): 11 s on 16 vCPUs (Intel Xeon).", "melt, quench and vibrations of the glass with PET-MAD, 6 runs (116 atoms): 2,805 to 2,894 s each on 4 vCPUs (AMD EPYC).", "r²SCAN relaxation of the glass in the DFT code, 6 runs (116 atoms): 297 to 916 s each on 16 vCPUs (AMD EPYC, Intel Xeon).", "levels of the glass in the DFT code, once with HSE06 and twice with dielectric-dependent PBE0, 6 runs (116 atoms): 390 to 702 s each on 16 vCPUs (AMD EPYC, Intel Xeon).", "melt and quench of the insulator on the channel with PET-MAD, 10 runs (299 atoms): 744 to 16,511 s each on 16 vCPUs (AMD EPYC, Intel Xeon).", "r²SCAN relaxation of the stack in the DFT code, 10 runs (389 atoms): 490 to 1,019 s each on 16 vCPUs (AMD EPYC, Intel Xeon)."]}